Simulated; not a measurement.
{"formula": "K7NbP4", "space_group": "Pmn2_1", "property": "refractive index and optical absorption", "method": {"name": "r²SCAN+rVV10 by independent particles, moved to HSE06's gap, without excitons, local fields, phonons or spin–orbit coupling", "program": "dft", "known_error": "In our tests on 54 crystals with direct gaps over 1.2 eV, it missed the refractive index measured below the gap by 3% on average, while Abbe numbers were about a quarter too high, and absorption near the edge was often only half the measured."}, "notes": ["The onsets share the error of HSE06's gap. In our tests on 150 semiconductors to which it gave 1 to 4 eV, HSE06 missed the measured gap by 0.3 eV on average, and was up to about 1 eV too narrow in ionic ones.", "Coordinates of k are in the reciprocal axes of the conventional cell.", "The remaining notes are on the crystal's structure and ground state.", "The gap in r²SCAN+rVV10 is typically 20 to 30% too narrow, by our tests."], "values": {"refractive_index_at_long_wavelengths": 2.42, "electronic_permittivity": 5.88, "refractive_index_at_589_nm": 3.15, "refractive_index_at_589_nm_by_polarisation": {"along a": 3.2, "along b": 3.1, "along c": 3.14}, "birefringence_at_long_wavelengths": 0.042, "birefringence_at_589_nm": 0.097, "abbe_number": null, "onset_of_direct_absorption_at_1_per_μm_eV": 2.16, "onset_above_band_gap_eV": 0.04, "onset_of_direct_absorption_at_10_per_μm_eV": 2.23, "direct_absorption_at_589_nm_per_μm": 0, "efficiency_of_an_ideal_solar_cell_0.5_μm_thick_by_direct_absorption_percent": 19.0}, "structure": {"cell": {"a": 9.914, "b": 8.924, "c": 8.06}, "sites": [["K", "2a", 0, 0.0413, 0], ["K", "2a", 0, 0.3434, 0.206], ["K", "2a", 0, 0.9097, 0.4717], ["K", "4b", 0.2089, 0.5354, 0.4921], ["K", "4b", 0.2141, 0.1669, 0.6624], ["Nb", "2a", 0, 0.6781, 0.8679], ["P", "2a", 0, 0.4162, 0.7902], ["P", "2a", 0, 0.6862, 0.1651], ["P", "4b", 0.2031, 0.8095, 0.7733]], "relaxed_in": "r²SCAN+rVV10", "starting_structure": "a guess, made by putting other elements into another crystal's structure, and relaxing or resizing it with learned potentials"}, "ground_state": {"method": "r²SCAN+rVV10", "program": "dft", "energy_above_hull_meV_per_atom": 0, "magnetic_order": "none"}, "notes_on_the_results": {"notes": ["Every transition is moved up by 0.40 eV, which makes the least direct gap 2.13 eV, as in HSE06. That is also its band gap, to within 0.02 eV.", "The transition across r²SCAN+rVV10's least direct gap, at a point near k = (0, 0.5, 0.33), is forbidden or nearly so: its Kane energy 2|p|²/m is under 0.01 eV. The first transition at that point whose mean Kane energy is 1 eV or more lies 1.07 eV higher. But absorption is strong just above that gap, so the transition across the least direct gap doesn't describe the edge.", "The polarisations' onsets lie close together: their spread, from where one reaches 1 per μm to where all do, is 0.02 eV.", "Up to 9 eV, the mean ε₂, smoothed by 0.1 eV, has peaks of 7.1 at 2.7 eV, 6.7 at 3.3 eV and 6.7 at 4.1 eV.", "The mean index rises by 0.4965 from 656 to 486 nm, for an Abbe number of 4.3, which doesn't count, since the crystal absorbs at or near those wavelengths.", "Sunlight (AM1.5G) offers 12.1 mA/cm² above the band gap of 2.12 eV, of which a film 500 nm thick on a mirror, with no reflection at its front, absorbs 11.4. With only the radiative loss of a perfect absorber with that gap, a film's efficiency would be 19.0%."]}, "run_times": {"this_property": ["HSE06 single point with band energies (24 atoms, 3×3×3 k-mesh, bands at 8 k-points): 52 s on 32 vCPUs (Intel Xeon).", "r²SCAN+rVV10 single point with independent-particle optics (24 atoms, 36 k-points, 231 bands, k·p interpolation between the k-points): 78 s on 16 vCPUs (Intel Xeon).", "r²SCAN+rVV10 single point with independent-particle optics (24 atoms, 36 k-points, 1 k-point for the optics, 55 empty bands): 59 s on 16 vCPUs (Intel Xeon).", "Together these used 64 vCPU-minutes."]}}